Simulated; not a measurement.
{"material": "amorphous Ge₂₂Sb₁₈Te₄₅Se₁₅", "family": "selector and phase-change alloys", "design": {"base": "Te", "second": "Sb", "second_percent": 18, "third": "Ge", "third_percent": 22, "fourth": "Se", "fourth_percent": 15}, "nominal_atomic_percent": {"Ge": 22.0, "Sb": 18.0, "Se": 15.0, "Te": 45.0}, "method": "One cell of this glass, which learned potentials quenched from the melt and DFT then relaxed. One cell's values scatter about the glass's. The melts were cooled under a load, which was chosen to bring six trial glasses near their measured densities. So fast a quench leaves more disorder than a real glass has, and the composition may really crystallise or unmix. VASP then calculated the cells in r²SCAN+rVV10 at one k-point, without spin. A cell counts as relaxed if no force is over 0.15 eV/Å. A learned potential proposes how the ions follow a strain or a field, and directions in which it slides are pinned. That can leave one cell's modulus a fifth too high. The moduli are Voigt's averages, an upper bound. Neighbours are counted within 0.4 Å of the sum of their covalent radii but not across four-membered rings, and their means are over the atoms. The mean bond length averages each kind of bond's median. The formation energy is from the elements' crystals and molecules, whose runs had their own cutoff and k-meshes, with no correction. The electrons' responses are plain r²SCAN's. The spectrum is of independent electrons on a finer mesh, with the empty bands raised by HSE06's shift. Tauc's line is fitted where α is 100,000 to 400,000 per cm. The index is at 1550 nm, from that spectrum alone. The index leaves out the defects' absorption, below the Tauc gap or under 0.25 eV in r²SCAN. A nearly gapless cell's index can be a fifth from the others'.", "check_against_measurements": {"summary": "Against measurements on chalcogenide films and glasses, this method's mean error, and its root-mean-square error in a change, were: density 3% low and 4% (32 cases, and 1 with no value); Young's modulus 14% low and 20% (32 cases); index 7% high and 11% (18 cases); dielectric constant κ 4% high and 24% (8 cases, and 2 with no value); Tauc gap 22% low and 29% (27 cases). Over amorphous materials of all sorts, they were 1% high and 2% for 50 bond lengths, and 1% high and 13% for 53 coordination numbers. Between like materials the Tauc gap did no better than predicting no change. There were too few cases to judge dielectric constant κ. No formation energy or thermal conductivity was compared.", "properties": {"density": {"bar": "met", "least_change_taken_as_resolved": "10%"}, "Young's modulus": {"bar": "missed, with an error in a change of 20%, against a bar of 13% and 44% for predicting no change", "least_change_taken_as_resolved": "22%"}, "refractive index": {"bar": "missed, with an error in a change of 11%, against a bar of 3.5% and 22% for predicting no change", "least_change_taken_as_resolved": "13%"}, "mean bond length": {"bar": "missed, with an error in a change of 2.7% among films, against a bar of 2% and 22% for predicting no change", "least_change_taken_as_resolved": "4%"}, "mean coordination number": {"bar": "missed, with an error in a change of 13% (15% among films), against a bar of 10% and 69% for predicting no change", "least_change_taken_as_resolved": "17%"}}, "failed": {"Tauc gap, between like materials": "an error in a change of 29%, against a bar of 9% and 24% for predicting no change"}}, "atoms_in_the_cell": {"Ge": 22, "Sb": 18, "Se": 15, "Te": 45}, "density_g_per_cm3": 5.261, "youngs_modulus_gpa": 20.027, "mean_coordination": 2.7, "mean_bond_length_angstrom": 2.69, "formation_energy_ev_per_atom": -0.034, "refractive_index": 4.055, "tauc_gap_ev": 0.807, "bulk_modulus_gpa": 16.736, "shear_modulus_gpa": 7.7, "hse06_gap_between_levels_at_gamma_ev": 0.821, "failures": ["It gave no response to a field. The electrons didn't reach self-consistency."], "structure_from_the_learned_potential": {"cubic_cell_side_angstrom": 14.98, "positions_angstrom": {"Ge": [[12.608, 12.05, 1.267], [12.871, 7.061, 9.724], [13.223, 14.185, 11.038], [7.332, 13.848, 3.386], [8.093, 0.273, 11.095], [14.261, 4.277, 11.683], [10.677, 13.011, 7.023], [12.986, 4.936, 3.528], [5.128, 2.08, 10.275], [4.839, 4.673, 5.725], [4.688, 5.805, 11.336], [12.995, 4.479, 14.609], [2.73, 7.624, 2.904], [11.439, 2.343, 6.745], [2.115, 3.9, 9.729], [5.312, 9.101, 8.106], [7.801, 3.993, 12.213], [1.459, 11.184, 2.392], [9.973, 12.787, 4.634], [5.318, 5.605, 1.284], [1.35, 3.99, 3.428], [9.347, 13.022, 10.722]], "Sb": [[4.16, 10.547, 0.158], [5.604, 12.993, 8.892], [0.499, 11.739, 13.669], [1.535, 0.502, 8.445], [5.987, 0.274, 14.683], [14.022, 12.522, 4.841], [12.57, 2.249, 3.289], [2.094, 11.298, 7.152], [7.363, 7.947, 13.05], [12.906, 0.796, 14.383], [12.02, 8.858, 6.659], [10.136, 7.506, 0.823], [11.09, 5.9, 5.182], [13.658, 2.646, 9.641], [5.291, 0.598, 3.892], [3.39, 9.95, 11.172], [6.094, 7.767, 4.582], [10.339, 10.78, 13.723]], "Se": [[14.884, 3.225, 13.769], [3.66, 6.918, 5.232], [9.523, 14.869, 3.621], [0.63, 3.384, 7.927], [14.932, 14.243, 12.688], [7.131, 6.309, 10.958], [5.829, 14.393, 11.215], [4.941, 8.027, 1.802], [14.157, 14.322, 8.83], [13.446, 1.604, 5.75], [14.941, 5.329, 4.821], [1.685, 9.629, 0.554], [7.804, 11.827, 4.642], [12.971, 10.065, 0.099], [12.315, 5.41, 12.493]], "Te": [[14.435, 7.989, 7.726], [13.781, 8.269, 12.049], [4.79, 10.983, 6.288], [7.888, 2.543, 9.731], [11.702, 1.223, 11.815], [9.783, 3.321, 4.937], [7.934, 5.832, 14.923], [2.994, 8.226, 8.87], [8.453, 1.088, 13.58], [6.286, 10.178, 10.276], [3.812, 8.078, 13.203], [7.944, 11.923, 12.619], [6.523, 2.089, 1.836], [6.964, 12.905, 0.948], [10.967, 13.74, 0.16], [14.91, 13.253, 1.736], [11.532, 11.054, 3.454], [4.693, 0.519, 7.564], [10.331, 0.374, 8.067], [4.457, 4.49, 8.813], [3.217, 12.593, 13.336], [3.812, 12.175, 2.611], [8.568, 9.846, 0.842], [1.616, 13.7, 5.682], [3.043, 2.826, 4.978], [6.692, 1.733, 6.062], [12.91, 11.587, 7.41], [0.313, 9.997, 4.42], [2.383, 5.334, 1.476], [0.205, 1.962, 2.253], [10.145, 8.182, 12.462], [2.077, 1.648, 11.082], [11.686, 4.292, 8.526], [13.508, 6.325, 1.356], [9.602, 7.664, 3.654], [10.67, 8.479, 9.056], [6.646, 5.126, 3.642], [8.718, 11.879, 8.38], [11.825, 11.995, 10.981], [2.761, 12.913, 9.529], [5.194, 3.524, 12.859], [11.118, 2.931, 0.462], [7.047, 7.387, 7.272], [0.213, 10.449, 11.065], [1.172, 5.937, 11.068]]}}, "structure_relaxed_by_dft": {"cubic_cell_side_angstrom": 15.011, "positions_angstrom": {"Ge": [[12.633, 12.11, 1.26], [12.933, 7.109, 9.795], [13.253, 14.22, 11.044], [7.175, 13.859, 3.325], [8.099, 0.248, 11.169], [14.342, 4.234, 11.69], [10.619, 13.132, 6.952], [12.96, 4.947, 3.594], [5.162, 2.028, 10.355], [4.963, 4.71, 5.738], [4.727, 5.81, 11.309], [13.073, 4.424, 14.653], [2.756, 7.768, 3.02], [11.415, 2.448, 6.807], [2.219, 3.831, 9.774], [5.352, 9.035, 8.093], [7.82, 3.996, 12.308], [1.407, 11.188, 2.371], [9.893, 12.873, 4.562], [5.322, 5.831, 1.205], [1.361, 4.108, 3.5], [9.386, 13.071, 10.721]], "Sb": [[4.191, 10.527, 0.161], [5.604, 12.975, 8.814], [0.515, 11.718, 13.631], [1.577, 0.432, 8.499], [5.828, 0.313, 14.66], [14.062, 12.622, 4.852], [12.558, 2.234, 3.34], [2.115, 11.195, 7.135], [7.447, 7.932, 13.109], [12.903, 0.728, 14.424], [12.005, 8.932, 6.692], [10.213, 7.628, 0.842], [11.029, 5.94, 5.23], [13.685, 2.645, 9.608], [5.14, 0.601, 3.867], [3.415, 9.892, 11.21], [6.175, 7.826, 4.619], [10.439, 10.803, 13.749]], "Se": [[14.957, 3.173, 13.788], [3.731, 6.961, 5.318], [9.385, 14.9, 3.458], [0.729, 3.239, 7.972], [14.976, 14.229, 12.646], [7.217, 6.262, 11.026], [5.872, 14.307, 11.213], [4.987, 8.227, 1.925], [14.147, 14.426, 8.827], [13.397, 1.599, 5.8], [14.912, 5.378, 4.895], [1.688, 9.622, 0.552], [7.769, 11.819, 4.515], [13.006, 10.083, 0.178], [12.408, 5.384, 12.545]], "Te": [[14.438, 8.123, 7.803], [13.922, 8.216, 12.144], [4.835, 10.919, 6.264], [7.959, 2.497, 9.816], [11.723, 1.202, 11.875], [9.76, 3.4, 4.935], [8.048, 5.857, 0.014], [3.015, 8.172, 8.827], [8.371, 1.037, 13.679], [6.257, 10.184, 10.26], [3.922, 8.036, 13.278], [8.041, 11.915, 12.619], [6.428, 2.076, 1.816], [6.788, 12.933, 0.877], [10.947, 13.751, 0.131], [14.928, 13.302, 1.719], [11.547, 11.164, 3.476], [4.728, 0.554, 7.588], [10.268, 0.433, 8.077], [4.575, 4.386, 8.815], [3.221, 12.535, 13.279], [3.735, 12.261, 2.532], [8.577, 9.935, 0.8], [1.67, 13.622, 5.694], [3.019, 2.924, 5.071], [6.678, 1.695, 5.975], [12.86, 11.668, 7.376], [0.219, 10.038, 4.418], [2.405, 5.482, 1.559], [0.181, 2.108, 2.297], [10.274, 8.142, 12.606], [2.188, 1.555, 11.138], [11.871, 4.479, 8.513], [13.485, 6.28, 1.38], [9.564, 7.751, 3.699], [10.716, 8.509, 9.15], [6.654, 5.178, 3.551], [8.768, 11.918, 8.394], [11.829, 12.05, 10.956], [2.768, 12.788, 9.529], [5.173, 3.553, 12.896], [11.158, 2.885, 0.436], [7.144, 7.344, 7.296], [0.205, 10.432, 11.043], [1.232, 5.894, 11.072]]}}, "run_times": ["melt and quench on a learned NEP in LAMMPS, and an anneal on PET-MAD-S 1.6, 6 runs (100 atoms): 1,280 to 2,227 s each on 4 vCPUs (AMD EPYC).", "r²SCAN+rVV10 relaxation in VASP, 6 runs (100 atoms): 557 to 1,733 s each on 16 vCPUs (AMD EPYC, Intel Xeon).", "r²SCAN response to a field in VASP, with no result: 8,924 s on 16 vCPUs (AMD EPYC).", "r²SCAN+rVV10 elastic constants in VASP, 6 runs (100 atoms): 890 to 1,281 s each on 16 vCPUs (AMD EPYC, Intel Xeon).", "HSE06 levels in VASP, 4 runs (100 atoms): 193 to 307 s each on 16 vCPUs (AMD EPYC).", "r²SCAN optical spectrum in VASP, 4 runs (100 atoms): 513 to 798 s each on 16 vCPUs (AMD EPYC, Intel Xeon).", "r²SCAN response to a field in VASP, 3 runs (100 atoms): 2,043 to 5,629 s each on 16 vCPUs (AMD EPYC, Intel Xeon).", "r²SCAN+rVV10 force constants in VASP, 3 runs (100 atoms): 507 to 828 s each on 16 vCPUs (AMD EPYC, Intel Xeon)."]}